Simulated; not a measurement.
{"formula": "Ag8InSn2", "space_group": "C2/m", "property": "orbital make-up of the electronic states", "method": {"name": "r²SCAN, with Löwdin's projections of the states", "program": "our DFT code", "known_error": "In our tests on 61 crystals, our DFT code and VASP agreed within 0.05 eV on a centre and 1 point on a share nine times in ten, but another choice of orbitals often changes a share by 10 to 60% of itself, and typically moves a centre by 0.1 eV, or by 0.3 for an early metal's d and 0.7 for a metal's p."}, "notes": ["Our DFT code projects the states on free atoms' orbitals, made orthogonal by Löwdin's method, and our own script averages over energy, so counts and shares are approximate.", "A shell's centre is the mean energy of the middle 80% of its filled states, over all its element's atoms, and its marks are the means around their 10% and 90% points. Its count includes its share of the bonds, so a formally empty shell has one too.", "Energies are from the Fermi level, and states are counted down to −12 eV, or −17 for In 5s, In 5p, Sn 5s and Sn 5p. A shell may have gaps between its marks, so its centre is a mean and needn't be a level. Weight in a distant band can pull a mark far out, and the centre too.", "Densities of states are of both spins, and are converged to about 5%, except beside narrow peaks and in dips. Those at the Fermi level are averaged over about 0.1 eV, so beside a steep edge they take in its tail.", "The rest of the states lies in shells that aren't named, such as most elements' outer s, or in no orbital, as between the atoms. Most metals' empty p shells aren't projected on, so their neighbours' counts and shares take in part of that weight.", "These states are calculated without spin–orbit coupling, which would split In 5p and Sn 5p.", "The remaining notes are on the crystal's structure and ground state.", "r²SCAN puts grey tin, the reference for Sn, about 0.1 eV per atom too far below white tin, the metal (against the real difference in Mehl et al., arXiv:2010.07168). So a metal's formation energy can be about 0.1 eV too high for each Sn atom, as our fit to measured intermetallics also finds, with a wide scatter. That changes its energy above the hull only where elemental Sn is a competing phase."], "structure": {"cell": {"a": 7.131, "b": 13.06, "c": 5.214, "beta": 113.8}, "sites": [["Ag", "4g", 0, 0.2226, 0], ["Ag", "4i", 0.4257, 0, 0.2143], ["Ag", "8j", 0.2089, 0.1113, 0.7066], ["In", "2a", 0, 0, 0], ["Sn", "4h", 0, 0.3028, 0.5]], "relaxed_in": "r²SCAN", "starting_structure": "a calculated one from the Alexandria database"}, "values": {"filled_shells": {"Ag 4d": {"electrons_per_atom": 9.8, "centre_eV": -4.99, "lower_mark_eV": -6.1, "upper_mark_eV": -3.9}, "In 5s": {"electrons_per_atom": 1.5, "centre_eV": -5.78, "lower_mark_eV": -7.5, "upper_mark_eV": -1.5}, "In 5p": {"electrons_per_atom": 2.5, "centre_eV": -2.85, "lower_mark_eV": -6.0, "upper_mark_eV": -0.4}, "Sn 5s": {"electrons_per_atom": 1.7, "centre_eV": -7.46, "lower_mark_eV": -9.3, "upper_mark_eV": -2.0}, "Sn 5p": {"electrons_per_atom": 3.1, "centre_eV": -3.04, "lower_mark_eV": -6.2, "upper_mark_eV": -0.5}}, "states_at_the_fermi_level_per_eV_per_atom": 0.29, "mean_states_per_eV_per_atom_in_ranges_from_the_fermi_level": {"−1.5 to 0 eV": 0.32, "−0.3 to 0 eV": 0.29, "0 to 0.3 eV": 0.29, "0 to 1.5 eV": 0.27}, "shares_at_the_fermi_level_percent": {"Sn 5p": 30, "In 5p": 21, "Ag 4d": 11, "Sn 5s": 5, "In 5s": 3, "the rest": 28}, "states_at_the_fermi_level_per_eV_per_atom_of_its_element": {"Ag 4d": 0.046, "In 5s": 0.11, "In 5p": 0.68, "Sn 5s": 0.086, "Sn 5p": 0.49}}, "ground_state": {"method": "r²SCAN", "program": "our DFT code", "energy_above_hull_meV_per_atom": 118, "magnetic_order": "none"}, "notes_on_the_results": {"notes": ["Within 1.5 eV of the Fermi level the density of states, per eV and atom and averaged over about 0.1 eV, is highest (0.37) at −0.90 eV. Within 1.5 eV of the Fermi level it is lowest (0.24) at +1.25 eV."]}, "run_times": {"this_property": ["Our DFT code, r²SCAN single point with density of states (11 atoms, 8×8×8 k-mesh, 14×14×14 k-mesh for the density of states): 2.0 min on 16 vCPUs (Intel Xeon)."]}}